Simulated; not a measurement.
{"formula": "MnFe2", "space_group": "Cmcm", "property": "relaxed structure and formation energy", "method": {"name": "r²SCAN", "program": "dft", "known_error": "On magnetic metals in our tests, it missed measured formation enthalpies by 0.08 eV per atom and volumes by 2% on average. Its competing phases and elements may have used any of our builds. Put on one zero, their energies agreed within 0.13 meV per atom in nine of ten, but about one magnetic run in fifty ended in another state."}, "notes": ["A learned potential took the relaxation's first steps, and DFT finished it. No distortion of lower symmetry was looked for, except any that an order of spins or orbitals brings, so the crystal may be unstable against one.", "The hull is built from a list of measured and predicted phases of these elements, in the same method. Most of those were relaxed by a learned potential and then loosely by DFT, which in a few left the potential's cell as it was.", "In our tests the cohesive energies of 22 transition metals missed by 0.4 eV per atom on average, and a compound carries its elements' errors in proportion.", "The states at the Fermi level are averaged over about 0.1 eV.", "A label such as Fe1 counts that element's sites, in the structure's order.", "The formation energy is relative to antiferromagnetic δ-Mn (lower in r²SCAN than its usual form) and ferromagnetic bcc Fe.", "r²SCAN puts the magnetic metals Cr, Fe and Co too low in energy beside many of their compounds, so one that has been made can seem unstable, most of all where that element is among its competing phases. In our tests, the formation energies of CoSb, Co₂P, Zr₂Co, HfCo₂, FeGe, FeSi and Cr₃Si lay about 0.1 to 0.2 eV per atom above measured ones, but those of Pt's alloys with Cr or Fe (CrPt₃, FePt, FePt₃ and Fe₃Pt) lay about as far below.", "r²SCAN can give a metal moments that are too large, or that the real one lacks, and can choose the wrong order.", "r²SCAN's large moments on Mn made several metals' volumes over 5% too large in our tests."], "values": {"formation_energy_eV_per_atom": 0.098, "energy_above_hull_meV_per_atom": 98, "cohesive_energy_eV_per_atom": 4.09, "band_gap_eV": 0.0, "states_at_fermi_level_per_eV_per_atom": 0.3, "unenhanced_sommerfeld_coefficient_mJ_per_K2_per_mol_of_atoms": 0.7, "density_g_per_cm3": 7.2, "volume_Å3_per_atom": 12.81, "magnetic_order": "antiferromagnetic", "kind_of_order_is_decided_in_this_method": true, "net_moment_μB_per_formula_unit": 0.0, "dimensions_of_bonding": 3, "is_polar": false, "nearest_neighbours_Å": {"Fe–Fe": 2.53, "Mn–Mn": 2.6}, "neighbours": {"Mn": "2 Mn at 2.60 Å and 10 Fe at 2.63 to 2.68 Å [cuboctahedron]", "Fe1": "6 Fe (2 at 2.53, 2 at 2.54 and 2 at 2.81 Å) and 6 Mn (4 at 2.64 and 2 at 2.68 Å) [cuboctahedron]", "Fe2": "8 Fe (2 at 2.53, 2 at 2.54 and 4 at 2.64 Å) and 4 Mn (2 at 2.63 and 2 at 2.65 Å) [cuboctahedron]"}, "lowest_mixture_of_other_formulas": [{"formula": "Fe", "share_of_atoms": 0.667}, {"formula": "Mn", "share_of_atoms": 0.333}], "energy_above_that_mixture_meV_per_atom": 98}, "structure": {"cell": {"a": 3.711, "b": 11.027, "c": 3.758}, "sites": [["Mn", "4c", 0, 0.0813, 0.25], ["Fe", "4c", 0, 0.4055, 0.25], ["Fe", "4c", 0, 0.7498, 0.25]], "relaxed_in": "r²SCAN", "before_relaxation": {"source": "a calculated one from the Alexandria database", "space_group": "Cmcm", "cell": {"a": 3.534, "b": 10.586, "c": 3.5}, "sites": [["Mn", "4c", 0, 0.0847, 0.25], ["Fe", "4c", 0, 0.4186, 0.25], ["Fe", "4c", 0, 0.7487, 0.25]]}}, "notes_on_the_results": {"notes": ["Another structure of this formula, one from Alexandria in space group Cmcm too but with its atoms arranged differently, lies 63 meV per atom above the crystal.", "It has no gap, as the valence and conduction bands overlap, by at least 0.62 eV."]}, "run_times": {"relaxation_and_ground_state": ["The learned potential PET-OMat, first guess at the structure, which DFT may not use (6 atoms): 7 s on 4 vCPUs (AMD EPYC).", "r²SCAN single point, 27 runs (spin-polarised): from 7 s (6 atoms, 160 k-points) to 42 s (6 atoms, 1,188 k-points) on 4 vCPUs, summing to 7.8 min.", "r²SCAN single point, 31 runs (spin-polarised): from 6 s (12 atoms, 280 k-points, light settings) to 23 s (12 atoms, 336 k-points, light settings) on 16 vCPUs, summing to 6.5 min.", "r²SCAN relaxation, 12 runs (spin-polarised): from 6 s (6 atoms, 486 k-points, 5 steps) to 43 s (12 atoms, 270 k-points, 11 steps) on 16 vCPUs, summing to 5.1 min.", "r²SCAN single point (6 atoms, 560 k-points, spin-polarised, light settings): 36 s on 4 vCPUs (Intel Xeon).", "r²SCAN single point (6 atoms, 560 k-points, spin-polarised, light settings): 3.6 min on 16 vCPUs (Intel Xeon).", "r²SCAN single point with band energies, 5 runs (12 atoms, 576 k-points, spin-polarised): from 11 s (bands at 10 k-points) to 33 s (bands at 413 k-points) on 16 vCPUs (AMD EPYC), summing to 1.8 min.", "Together these used 5.1 vCPU-hours."]}}